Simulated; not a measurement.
{"formula": "Cs3Ac3PuS8", "space_group": "R-3m", "property": "magnetic ordering temperature, exchange couplings and magnons", "method": {"name": "r²SCAN+rVV10 fit to collinear orders' energies, with a classical Monte Carlo", "program": "The DFT code and UppASD 6.0.2", "known_error": "Our tests had too few crystals with such spins to give its error."}, "notes": ["These values belong to the calculated collinear order, which may well not be the real one, and another order would have others.", "The couplings are from the energies of collinear orders, with the relaxed crystal held. 6 runs were made, in cells of up to 30 atoms. The k-meshes have 18 to 25 points.", "The Curie–Weiss temperature is much rougher than an ordering temperature, and can have the wrong sign where couplings compete.", "With the same couplings, quantum spins S would have mean-field and Curie–Weiss temperatures (S + 1)/S times as large as these classical ones.", "The remaining notes are on the crystal's structure and ground state.", "A partly filled 5f shell has several states in r²SCAN, and a calculation can end in one that is up to 0.1 eV per atom above the lowest, with another gap and another ranking of the magnetic orders.", "r²SCAN puts the filled 5f levels of plutonium too high and the empty ones too low, so the real gap may be much wider than r²SCAN's.", "r²SCAN+rVV10 can choose the wrong magnetic order, or give one to a crystal that really has none."], "caution": "Some of these results are doubtful; see the notes after them.", "structure": {"cell": {"a": 8.708, "c": 24.396}, "sites": [["Cs", "9d", 0.5, 0, 0.5], ["Ac", "9e", 0.5, 0, 0], ["Pu", "3a", 0, 0, 0], ["S", "6c", 0, 0, 0.2684], ["S", "18h", 0.153, 0.847, 0.0601]], "relaxed_in": "r²SCAN+rVV10", "starting_structure": "a calculated one from the Alexandria database"}, "values": {"curie_temperature_K": null}, "ground_state": {"method": "r²SCAN+rVV10", "program": "dft", "energy_above_hull_meV_per_atom": 43, "magnetic_order": "ferromagnetic", "kind_of_order_is_decided_in_this_method": false}, "notes_on_the_results": {"notes": ["The fit is too poor for any of the figures below to be given as a value. Such a misfit comes from couplings of more than two spins, from orbitals that are filled differently in different orders, or from longer couplings than could be fitted.", "They are fitted to E = −Σ J e·e over pairs of unit vectors, so a positive J favours parallel spins. There are 2 couplings, out to 9.6 Å, which take in those of longer bonds. Of the couplings, 1 is too small to tell from none, and taken as none. The fit misses the energies by 28 meV per spin, where those energies span 76 meV per spin. The spins are Pu 4.0 μB, by the orders' net moments. Spin–orbit coupling is left out, and the functional describes the f moments of Pu badly, so what follows may be far from the truth.", "The chief couplings in meV, each with the first atom's number of such neighbours: Pu–Pu −9.1 (6 at 8.71 Å).", "All of one atom's couplings add up to: Pu −54.8 meV.", "Cooled in UppASD, the model ends in a spiral or canted state, 41 meV per spin below this order. In that state the Pu–Pu pairs at 8.71 Å that are parallel in this order have a mean cosine of −0.50. The gain is under twice what the fit misses its own energies by, so it doesn't show which state is really lower.", "In a classical Monte Carlo (UppASD) the cooled state orders at 33 K, against 106 K in mean field. That state isn't the collinear order that was calculated. In one direction its order has next to no stiffness, since its layers or chains are hardly coupled or since couplings cancel, and a lone layer or chain of such spins never quite orders. So the Monte Carlo's figure is only an estimate: the temperature at which the order spreads across the finite sample that was simulated, or across one of its layers. Whether and where the real crystal orders would depend on its anisotropy and on quantum fluctuations, which are left out. The Curie–Weiss temperature is −212 K for these classical spins.", "The remaining notes are on the crystal's structure and ground state.", "The ground state's moments on plutonium are the spins alone, without the orbital moments that spin–orbit coupling brings. The real moments on plutonium, and their order, may be quite different, or they may vanish.", "The magnetic order is undecided, since the lowest states are too close to rank with confidence.", "The gap depends on the order: in r²SCAN+rVV10 and on the same k-points, another state, with opposed spins and no net moment, has a gap that is 0.08 eV wider."]}, "run_times": {"this_property": ["r²SCAN+rVV10 single point, 6 runs (30 atoms, spin-polarised): from 69 s (25 k-points) to 16 min (18 k-points) on 16 vCPUs, summing to 45 min.", "UppASD, classical Heisenberg Monte Carlo temperature scan with the model's ground state (2 spins and 6 couplings per cell, supercells of some thousands of spins): 48 s on 16 vCPUs (Intel Xeon).", "Together these used 12 vCPU-hours."]}}